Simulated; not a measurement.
{"formula": "Y3Rh7P4", "space_group": "C2/m", "property": "plasma frequency and Fermi velocity", "method": {"name": "r²SCAN", "program": "The DFT code and BoltzTraP2 26.3.1", "known_error": "In our tests on 28 metals, its plasma frequencies missed the measured ones by 13% in the median and were mostly too high, most of all in the magnets Fe and FeSn, at 1.7 and 2.6 times the measured."}, "notes": ["BoltzTraP2 interpolated the bands from 706 irreducible k-points. The sums over the Fermi surface are at 300 K, without spin–orbit coupling. The plasma frequency is Drude's, unscreened. All electrons are taken to have one mean free path λ, which isn't calculated. Correlations that make electrons heavier are left out."], "structure": {"cell": {"a": 14.892, "b": 3.928, "c": 9.132, "beta": 124.62}, "sites": [["Y", "2a", 0, 0, 0], ["Y", "4i", 0.3297, 0, 0.3327], ["Rh", "2c", 0, 0, 0.5], ["Rh", "4i", 0.1686, 0, 0.4195], ["Rh", "4i", 0.3012, 0, 0.9518], ["Rh", "4i", 0.4938, 0, 0.7314], ["P", "4i", 0.1091, 0, 0.8258], ["P", "4i", 0.3329, 0, 0.7244]], "relaxed_in": "r²SCAN", "starting_structure": "a calculated one from the Alexandria database"}, "values": {"plasma_frequency_eV": 2.75, "rms_fermi_velocity_1e5_m_per_s": 2.72, "resistivity_times_mean_free_path_1e-16_ohm_m2": 19.2, "lowest_plasma_frequency_eV": 2.48, "highest_plasma_frequency_eV": 3.09, "resistivity_times_mean_free_path_along_best_axis_1e-16_ohm_m2": 15.7, "resistivity_times_mean_free_path_along_worst_axis_1e-16_ohm_m2": 23.6}, "ground_state": {"method": "r²SCAN", "program": "dft", "energy_above_hull_meV_per_atom": 10, "magnetic_order": "none"}, "notes_on_the_results": {"notes": ["The plasma frequency is 3.09 eV at 2° from [10−1], 2.63 along b and 2.48 at 23° from the normal to the ab plane, with a root mean square of 2.75. On their own k-mesh, these sums have 0.61 states per eV and atom at the Fermi level.", "The resistivity times λ is 15.7 × 10⁻¹⁶ Ω m² at 5° from [10−1], 19.9 along b and 23.6 at 25° from the normal to the ab plane, with a harmonic mean of 19.2."]}, "run_times": {"this_property": ["r²SCAN single point with band energies, 5 runs (14 atoms, 240 k-points): from 13 s (bands at 104 k-points) to 32 s (bands at 706 k-points) on 16 vCPUs (AMD EPYC), summing to 2.1 min.", "BoltzTraP2, band interpolation and Boltzmann transport, 3 runs (14 atoms, 6 bands): from 3 s (104 irreducible k-points) to 3 s (706 irreducible k-points) on 4 vCPUs (AMD EPYC), summing to 9 s.", "Together these used 34 vCPU-minutes."]}}